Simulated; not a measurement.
{"formula": "Na2BeGeCl6", "space_group": "R3", "property": "Bader charges", "method": {"name": "r²SCAN+rVV10, with Bader's analysis of the density", "program": "our DFT code", "known_error": "In our tests on over 100 crystals, our DFT code's and VASP's mean charges of an element differed by 0.01 e in the median, and by about 0.3 e at most, in perchlorates, where our DFT code's match a calculation with all the electrons."}, "notes": ["Sites are numbered by element in the order of the structure's list, and are given only where an element's atoms differ by 0.05 e or more.", "A Bader charge is not an oxidation state: in a salt it's usually smaller, and in an alloy it also counts how the atoms share the space.", "Our own script averages the atoms' charges, and gives any maximum of the density on a bond between two like atoms of a non-metal or metalloid to those atoms.", "The remaining notes are on the crystal's structure and ground state.", "The gap of a halide in r²SCAN+rVV10 is typically 25 to 35% too narrow, by our tests."], "structure": {"cell": {"a": 6.512, "c": 19.868}, "sites": [["Na", "3a", 0, 0, 0], ["Na", "3a", 0, 0, 0.4977], ["Be", "3a", 0, 0, 0.2526], ["Ge", "3a", 0, 0, 0.8054], ["Cl", "9b", 0.0203, 0.3058, 0.2529], ["Cl", "9b", 0.0249, 0.6776, 0.4128]], "relaxed_in": "r²SCAN+rVV10", "starting_structure": "a calculated one from the Alexandria database"}, "values": {"mean_charges_e": {"Na": 0.89, "Be": 1.72, "Ge": 1.14, "Cl": -0.77}, "charges_of_unlike_sites_e": {"Cl1": -0.86, "Cl2": -0.68}, "mean_basin_volumes_Å3": {"Na": 9.4, "Be": 2.1, "Ge": 19.0, "Cl": 33.8}}, "ground_state": {"method": "r²SCAN+rVV10", "program": "our DFT code", "energy_above_hull_meV_per_atom": 44, "magnetic_order": "none"}, "run_times": {"this_property": ["Our DFT code, r²SCAN+rVV10 single point with Bader charges (10 atoms, 196 k-points): 36 s on 4 vCPUs (Intel Xeon)."]}}